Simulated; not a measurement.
{"property": "hyperfine couplings of a paramagnetic defect, as ESR and ENDOR would see them", "host": "diamond", "formula": "C", "defect": "As on a site of C next to Mg on a site of C", "symbol": "As_C–Mg_C", "charge": 0, "spin_S": "1/2", "method": "Every coupling is calculated by DFT, and not measured, in the plane-wave PAW program VASP 6.6.1 (a patched build), with the tensors as in Szász, Hornos, Marsman and Gali (Phys. Rev. B 88, 075202). Each is under its method's name: the screened hybrid HSE06; DD-PBE0, an unscreened hybrid with a share of 1/ε∞ = 0.173 of exact exchange (with ε∞ from r²SCAN in our DFT code); the meta-GGA r²SCAN; or the GGA PBEsol. With less exact exchange a trapped carrier tends to spread further. The cell has 216 sites, on r²SCAN's lattice from our DFT code, with the Γ point alone, a cutoff of 405 eV and the PAW files As_GW, C and Mg_pv. The starting structure and the spin came from an earlier search over sites, shapes and spins, in r²SCAN and HSE06 in our DFT code. HSE06 relaxed it at that spin, aiming at forces under 0.05 eV/Å. Each method was then made self-consistent at that one structure and spin, from HSE06's orbitals. The contact term includes VASP's perturbative term for the core's polarisation at C, which VASP finds with a GGA's potential in every method. It leaves out the frozen core's polarisation at As and Mg. The calculation is scalar-relativistic, with no spin–orbit coupling, and so has no g shift and no orbital term. It has no vibrations either. Nuclear spins, moments and abundances are from EasySpin's table, after Stone (IAEA INDC(NDS)-0658 and 0650).", "lab_check": "For nuclei other than transition-metal guests' own, the method passed its check against 73 measured couplings of 45 centres: HSE06's median error in a coupling's size was 7%, with 65 within 30%. DD-PBE0's was 7%, r²SCAN's 10% and PBEsol's 19%. HSE06's median error in 16 measured quadrupole couplings' sizes was 8%, and 58 of 71 centres had the point group of their source's model. Signs weren't checked, and many of the measured values were read from abstracts or from others' tables. Another 8 measured centres have no finished calculation.", "known_error": "In tests in HSE06 on a few centres, the largest coupling of the atom with the most spin changed by up to 7% in a cell twice as large (5 centres, in SiC, AlN, Si₃N₄ and HfO₂), by up to 3% with a higher cutoff and finer grids (9 centres), and by under 1% when relaxed further (10). In the first two of those tests, weaker couplings changed by up to 11% and 6%. All of those were at the Γ point. For five more centres in smaller cells of InGaZnO₄, In₂O₃ and ZnO, three of them at a mean-value point, the higher cutoff and finer grids changed none by over 4%. In narrower gaps the spin reaches further, and the errors are larger: for Se⁺ in Si, in PBEsol, 512 sites on a mesh changed the nearest Si's coupling by about 20%, and a weaker one by over a factor of two. Each PAW file was tested on a few small radicals or free ions, against all-electron X2C in PySCF in the same functional, with the coupling's operator by our own code. Each isotope below has VASP's error in a for the worst test with s-like spin, and for the worst with pure p or d spin, whose a comes from polarisation alone, where there was such a test. Those errors are percentages of the all-electron HSE06 value, and a positive one lies on the side away from zero. With p or d spin, much of r²SCAN's and PBEsol's difference from HSE06 in a is this error in the core's treatment, so b and the atoms' spins compare the functionals more fairly. The field gradients weren't tested in that way. Quadrupole couplings of B, Zn, Ga, Ge and In may be somewhat off. Searching 61 defects again, with three times the random moves, found a lower state at 7 of their 183 stable charges (4%).", "definitions": "Couplings are for H = S·A·I, with the state's whole spin S, and include the sign of the isotope's magnetic moment. The isotropic part a is the contact term. The axial part b is half of the dipolar principal value of largest size, so an axial tensor has a + 2b along its axis and a − b across it. At g = 2, 28.0 MHz splits a line by 1 mT. Vzz is the electric field gradient's principal value of largest size, and η is |Vxx − Vyy|/|Vzz|. In the methods other than HSE06, b and Vzz are from the principal values whose axes lie nearest to HSE06's. An atom's spin is the net spin, in electrons, of all the space that is nearer to it than to any other atom, so a vacancy's is shared among its neighbours. The parts by angular momentum are those within its PAW sphere, which misses much of a diffuse orbital and can take in some of a neighbour's. Places are in Å from the defect's middle. They and the axes are in the Cartesian frame of the primitive cell below. A small v is a vacancy.", "structure_in_HSE06": {"in_words": "One As lies 0.31 Å from a 4-fold site of C, with 3 C at 1.83 to 1.84 Å and 1 Mg at 2.19 Å. One Mg lies 0.96 Å from a 4-fold site of C, with 9 C at 1.82 to 2.19 Å and 1 As at 2.19 Å. Those two atoms are 2.19 Å apart.", "atoms_as_element_x_y_z_spin": ["As 0.63 -0.63 0.63 0.25", "Mg -0.63 0.63 -0.63 0.04", "C 1.07 1.09 -1.09 0.14", "C -1.09 -1.07 -1.09 0.14", "C -1.09 1.09 1.07 0.14", "C 1.79 0.20 1.79 0.02", "C 1.79 -1.79 -0.21 0.02", "C -0.21 -1.79 1.79 0.02", "C 0.01 1.91 -1.91 0.02", "C -1.91 -0.01 -1.91 0.02", "C -1.91 1.91 0.01 0.02"]}, "spin_on_all_atoms_by_element": {"HSE06": {"As": 0.25, "C": 0.71, "Mg": 0.04}, "DD-PBE0": {"As": 0.24, "C": 0.71, "Mg": 0.04}, "r²SCAN": {"As": 0.24, "C": 0.72, "Mg": 0.04}, "PBEsol": {"As": 0.23, "C": 0.72, "Mg": 0.05}}, "isotopes": {"⁷⁵As": {"I": "3/2", "γ/2π_MHz/T": 7.315, "Q_barn": 0.314, "natural_abundance_percent": 100.0, "tests_on_radicals": {"with s-like spin": {"all_electron_a_in_HSE06_MHz": 1127, "VASP's_error_percent": {"HSE06": 2, "r²SCAN": -3, "PBEsol": 3}}, "with pure p spin": {"all_electron_a_in_HSE06_MHz": -25.0, "VASP's_error_percent": {"HSE06": 43, "r²SCAN": 218, "PBEsol": -30}}, "VASP's_error_in_b_in_HSE06_percent": 1}}, "²⁵Mg": {"I": "5/2", "γ/2π_MHz/T": -2.608, "Q_barn": 0.199, "natural_abundance_percent": 10.0, "tests_on_radicals": {"with s-like spin": {"all_electron_a_in_HSE06_MHz": -177, "VASP's_error_percent": {"HSE06": 0, "r²SCAN": -6, "PBEsol": 0}}, "VASP's_error_in_b_in_HSE06_percent": 1}}, "¹³C": {"I": "1/2", "γ/2π_MHz/T": 10.708, "natural_abundance_percent": 1.07, "tests_on_radicals": {"with s-like spin": {"all_electron_a_in_HSE06_MHz": 288, "VASP's_error_percent": {"HSE06": 1, "r²SCAN": 9, "PBEsol": 5}}, "with pure p spin": {"all_electron_a_in_HSE06_MHz": 83.2, "VASP's_error_percent": {"HSE06": 5, "r²SCAN": 40, "PBEsol": 19}}, "VASP's_error_in_b_in_HSE06_percent": 3}}}, "about_the_shells": "No symmetry was imposed on the runs. The approximate point group has those of the crystal's operations that keep the nearby atoms within 0.07 Å (0.2 Å in a flexible network, if its bonds match), and the main spins and their couplings within 15%, in HSE06 or on a mesh if one was run. Spins and tensors are averaged over it, since the supercell and its k-point often have less symmetry than the defect. Where they split like nuclei by more than that, the group found is too low. A shell is the nuclei of one element that lie about as far from the defect's middle and whose principal values match within about 5% of the largest, by symmetry or by chance. Its values are their mean, and its place, neighbours and axis are those of one of them. Only the defect's own atoms, those with the most spin and the most strongly coupled are given, and none that lies nearly as close to the defect's image in the next cell. The values are for one frozen structure, whose spin can be gathered on fewer atoms than ESR finds. A real centre that hops or tunnels between like distortions shows their average, and one on another of the host's sites may differ.", "approximate_point_group": "C3v", "shells": [{"nucleus": "⁷⁵As", "count": 1, "role": "the defect's own and the one with the most spin in HSE06", "place_Å": "0.63 -0.63 0.63", "neighbours": "3 C at 1.83 to 1.84 Å and 1 Mg at 2.19 Å", "spin_on_each_atom": {"HSE06": 0.251, "DD-PBE0": 0.244, "r²SCAN": 0.237, "PBEsol": 0.227}, "spin_in_its_sphere_in_HSE06": {"s": 0.104, "p": 0.147, "d": -0.007}, "isotropic_a_MHz": {"HSE06": 2506, "DD-PBE0": 2438, "r²SCAN": 2386, "PBEsol": 2254}, "axial_b_MHz": {"HSE06": 107, "DD-PBE0": 103, "r²SCAN": 99.1, "PBEsol": 90.2}, "principal_values_in_HSE06_MHz": [2720, 2399, 2399], "axis_of_b_in_HSE06": "0.58 -0.58 0.58", "quadrupole_coupling_eQVzz/h_MHz": {"HSE06": -93.9, "DD-PBE0": -92.6, "r²SCAN": -98.5, "PBEsol": -85.7}, "η_in_HSE06": 0.0}, {"nucleus": "²⁵Mg", "count": 1, "role": "the defect's own", "place_Å": "-0.63 0.63 -0.63", "from_the_nearest_atom_with_the_most_spin_Å": 2.19, "neighbours": "9 C at 1.82 to 2.19 Å and 1 As at 2.19 Å", "spin_on_each_atom": {"HSE06": 0.045, "DD-PBE0": 0.045, "r²SCAN": 0.041, "PBEsol": 0.047}, "spin_in_its_sphere_in_HSE06": {"s": 0.015, "p": -0.001, "d": 0.022}, "isotropic_a_MHz": {"HSE06": -35.7, "DD-PBE0": -36.8, "r²SCAN": -34.1, "PBEsol": -38.8}, "axial_b_MHz": {"HSE06": -0.09, "DD-PBE0": -0.11, "r²SCAN": 0.04, "PBEsol": -0.19}, "principal_values_in_HSE06_MHz": [-35.9, -35.7, -35.7], "quadrupole_coupling_eQVzz/h_MHz": {"HSE06": 19.8, "DD-PBE0": 19.7, "r²SCAN": 19.5, "PBEsol": 19.9}, "η_in_HSE06": 0.0}, {"nucleus": "¹³C", "count": 3, "place_Å": "-1.09 -1.07 -1.09", "from_the_nearest_atom_with_the_most_spin_Å": 2.48, "neighbours": "3 C at 1.48 to 1.57 Å and 1 Mg at 1.82 Å", "spin_on_each_atom": {"HSE06": 0.137, "DD-PBE0": 0.135, "r²SCAN": 0.139, "PBEsol": 0.125}, "spin_in_its_sphere_in_HSE06": {"s": 0.01, "p": 0.091}, "isotropic_a_MHz": {"HSE06": 50.7, "DD-PBE0": 46.4, "r²SCAN": 52.8, "PBEsol": 35.1}, "core's_part_of_a_in_HSE06_MHz": -19.6, "axial_b_MHz": {"HSE06": 17.2, "DD-PBE0": 16.8, "r²SCAN": 17.9, "PBEsol": 15.2}, "principal_values_in_HSE06_MHz": [85.0, 33.8, 33.3], "axis_of_b_in_HSE06": "0.60 0.53 0.60"}, {"nucleus": "¹³C", "count": 3, "place_Å": "1.79 -1.79 -0.21", "from_the_nearest_atom_with_the_most_spin_Å": 1.83, "neighbours": "3 C at 1.52 to 1.53 Å and 1 As at 1.83 Å", "spin_on_each_atom": {"HSE06": 0.023, "DD-PBE0": 0.024, "r²SCAN": 0.022, "PBEsol": 0.026}, "spin_in_its_sphere_in_HSE06": {"s": 0.002, "p": 0.01}, "isotropic_a_MHz": {"HSE06": 10.3, "DD-PBE0": 10.7, "r²SCAN": 11.0, "PBEsol": 11.5}, "core's_part_of_a_in_HSE06_MHz": -2.07, "axial_b_MHz": {"HSE06": 2.7, "DD-PBE0": 2.77, "r²SCAN": 2.68, "PBEsol": 2.87}, "principal_values_in_HSE06_MHz": [15.7, 7.79, 7.38], "axis_of_b_in_HSE06": "0.69 -0.69 -0.23"}, {"nucleus": "¹³C", "count": 3, "place_Å": "2.60 -2.60 0.79", "from_the_nearest_atom_with_the_most_spin_Å": 2.79, "neighbours": "4 C at 1.52 to 1.55 Å", "spin_on_each_atom": {"HSE06": 0.013, "DD-PBE0": 0.013, "r²SCAN": 0.013, "PBEsol": 0.013}, "spin_in_its_sphere_in_HSE06": {"s": 0.001, "p": 0.008}, "isotropic_a_MHz": {"HSE06": 9.03, "DD-PBE0": 8.7, "r²SCAN": 9.64, "PBEsol": 7.65}, "core's_part_of_a_in_HSE06_MHz": -1.6, "axial_b_MHz": {"HSE06": 1.76, "DD-PBE0": 1.76, "r²SCAN": 1.83, "PBEsol": 1.72}, "principal_values_in_HSE06_MHz": [12.6, 7.31, 7.22], "axis_of_b_in_HSE06": "-0.59 0.59 -0.55"}, {"nucleus": "¹³C", "count": 3, "place_Å": "-2.76 -0.82 0.82", "from_the_nearest_atom_with_the_most_spin_Å": 3.4, "neighbours": "4 C at 1.54 to 1.57 Å", "spin_on_each_atom": {"HSE06": 0.006, "DD-PBE0": 0.006, "r²SCAN": 0.007, "PBEsol": 0.006}, "spin_in_its_sphere_in_HSE06": {"s": 0.001, "p": 0.003}, "isotropic_a_MHz": {"HSE06": 10.2, "DD-PBE0": 10.3, "r²SCAN": 11.4, "PBEsol": 10.7}, "core's_part_of_a_in_HSE06_MHz": -0.28, "axial_b_MHz": {"HSE06": 0.67, "DD-PBE0": 0.67, "r²SCAN": 0.69, "PBEsol": 0.65}, "principal_values_in_HSE06_MHz": [11.5, 9.55, 9.54], "axis_of_b_in_HSE06": "1.00 0.06 -0.06"}, {"nucleus": "¹³C", "count": 3, "place_Å": "-3.65 3.65 -0.07", "from_the_nearest_atom_with_the_most_spin_Å": 6.1, "neighbours": "4 C at 1.53 to 1.54 Å", "spin_on_each_atom": {"HSE06": 0.005, "DD-PBE0": 0.005, "r²SCAN": 0.006, "PBEsol": 0.006}, "spin_in_its_sphere_in_HSE06": {"s": 0.001, "p": 0.003}, "isotropic_a_MHz": {"HSE06": 6.84, "DD-PBE0": 6.99, "r²SCAN": 8.21, "PBEsol": 7.91}, "core's_part_of_a_in_HSE06_MHz": -0.61, "axial_b_MHz": {"HSE06": 0.75, "DD-PBE0": 0.76, "r²SCAN": 0.85, "PBEsol": 0.78}, "principal_values_in_HSE06_MHz": [8.34, 6.13, 6.05], "axis_of_b_in_HSE06": "0.66 -0.66 0.36"}, {"nucleus": "¹³C", "count": 3, "place_Å": "-2.79 -0.84 -2.79", "from_the_nearest_atom_with_the_most_spin_Å": 4.84, "neighbours": "4 C at 1.49 to 1.55 Å", "spin_on_each_atom": {"HSE06": 0.007, "DD-PBE0": 0.007, "r²SCAN": 0.007, "PBEsol": 0.007}, "spin_in_its_sphere_in_HSE06": {"s": 0.001, "p": 0.002}, "isotropic_a_MHz": {"HSE06": 5.32, "DD-PBE0": 5.18, "r²SCAN": 5.48, "PBEsol": 4.63}, "core's_part_of_a_in_HSE06_MHz": -0.44, "axial_b_MHz": {"HSE06": 0.92, "DD-PBE0": 0.91, "r²SCAN": 0.93, "PBEsol": 0.86}, "principal_values_in_HSE06_MHz": [7.16, 4.42, 4.38], "axis_of_b_in_HSE06": "0.65 0.40 0.65"}], "agreement_between_methods": {"about": "Each is against HSE06. The overlap is 1 − Σ|s − s′|/Σ(|s| + |s′|) over all atoms, and is 1 where their spins are the same. The counts and the mean are over the shells above that have a principal value of 5 MHz or more in HSE06, and the mean is of the changes' sizes, in the principal value whose axis lies nearest to that of HSE06's largest.", "DD-PBE0": {"overlap_of_the_atoms'_spins": 0.99, "shells_with_the_same_sign_of_a": "8 of 8", "same_strongest_shell": true, "mean_change_in_the_largest_principal_value_percent": 3}, "r²SCAN": {"overlap_of_the_atoms'_spins": 0.98, "shells_with_the_same_sign_of_a": "8 of 8", "same_strongest_shell": true, "mean_change_in_the_largest_principal_value_percent": 7}, "PBEsol": {"overlap_of_the_atoms'_spins": 0.94, "shells_with_the_same_sign_of_a": "8 of 8", "same_strongest_shell": true, "mean_change_in_the_largest_principal_value_percent": 12}}, "host_crystal": {"space_group": "Fd-3m", "primitive_cell_Å": ["0.0000 1.7799 -1.7799", "-1.7799 -1.7799 0.0000", "0.0000 1.7799 1.7799"], "supercell_matrix": [[-3, 0, 3], [-3, 0, -3], [-3, -6, -3]], "nearest_image_Å": 10.7}, "run_times": ["a rough start in PBEsol or PBEsol+U, an HSE06 relaxation, and the couplings in HSE06 and then in the three other methods, in VASP (216 atoms): 1,918 s on 16 vCPUs (Intel Xeon)."]}